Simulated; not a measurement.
{"formula": "Sn(SeO3)2", "space_group": "P2_1/c", "property": "point defect", "of": {"defect": "interstitial O"}, "method": {"name": "r²SCAN supercell at one k-point, searched from several starting structures in PBEsol, relaxed in VASP, given its energies by single points in our DFT code, corrected for its size, and set against HSE06's band edges", "program": "VASP 6.6.1 for the supercells' structures, with our DFT code for their energies, our DFT code for the band edges and the permittivity, and pydefect 0.10.1 for the correction", "known_error": "This sort of defect wasn't checked systematically, but donors' levels deeper than 0.1 eV were 0.4 eV from measured ones on average, and anion vacancies' 0.6 eV; formation energies were 0.5 eV off for Schottky and Frenkel pairs, nearly all in halides, and a like calculation of neutral oxygen vacancies was 0.8 eV off. All those tests but the oxygen vacancies' had VASP's energies for the supercells, and not our DFT code's. The cells weren't relaxed again in our DFT code, which would usually change the energies only slightly."}, "notes": ["Charges from +2 to −2 were calculated, in a supercell of 54 atoms whose images lie 9.6 Å apart. There, at one mean-value k-point, away from Γ, VASP relaxed 16 defect structures with PBEsol, and then, with r²SCAN, the best at each charge that the defect held. A relaxation stops, often at its first step in the second functional, once it is predicted to gain under 4 meV more in the first or 8 meV in the second, and that gain is counted. One that runs out of steps may have up to 50 meV left. The size correction (after Kumagai and Oba) uses a static permittivity of 5.3 to 12.5 by axis.", "The remaining notes are on the crystal's structure and ground state.", "The gap in r²SCAN is typically 20 to 30% too narrow, by our tests."], "caution": "Some of these results are doubtful; see the notes after them.", "structure": {"cell": {"a": 4.811, "b": 8.594, "c": 7.036, "beta": 111.43}, "sites": [["Sn", "2a", 0, 0, 0], ["Se", "4e", 0.3616, 0.1509, 0.6883], ["O", "4e", 0.0827, 0.0646, 0.7433], ["O", "4e", 0.2782, 0.1567, 0.1984], ["O", "4e", 0.3493, 0.6538, 0.5794]], "relaxed_in": "r²SCAN", "starting_structure": "a calculated one from the Materials Project"}, "values": {"host_band_gap_eV": 4.95, "stable_charges": [2, 0, -2], "transition_levels": [{"charges": "+2/0", "above_valence_band_eV": 0.28, "below_conduction_band_eV": 4.67}, {"charges": "0/-2", "above_valence_band_eV": 3.47, "below_conduction_band_eV": 1.48}], "formation_energy_with_fermi_level_at_valence_band_top_eV": {"+2": 1.12, "+1": 1.58, "0": 1.69, "-2": 8.63}, "formation_energy_with_fermi_level_in_mid_gap_eV": 1.69, "growth_for_these_energies": {"favours_the_defect": "most", "chemical_potentials_from_elements_at_0_K_eV": {"O": -1.1}, "in_equilibrium_with": ["O₂ gas at 1000 K and 1 bar"]}, "opposite_growth": {"chemical_potentials_from_elements_at_0_K_eV": {"O": -1.16}, "in_equilibrium_with": ["elemental Se", "solid SnO₂ from the Materials Project"], "adds_to_formation_energy_eV": 0.06}}, "ground_state": {"method": "r²SCAN", "program": "our DFT code", "energy_above_hull_meV_per_atom": 0, "magnetic_order": "none"}, "notes_on_the_results": {"notes": ["Aligned by the mean electrostatic potential, HSE06's valence-band top lies 0.61 eV below r²SCAN's, and its conduction-band bottom 0.33 eV above r²SCAN's, whose gap is 4.01 eV with the supercell's settings. These values leave out spin–orbit coupling, which hardly changes the ground state's gap. Unless it is said below, a deep level stays put while those edges move, so its depth changes by that edge's shift.", "The formation energies and levels are from single points in our DFT code with r²SCAN, at the same k-point, on the structures that VASP relaxed: the perfect cell's and the defect's at charges of +2, +1, 0, −1 and −2, and also as the trapped hole distorts it. The elements' energies are our DFT code's too, as the chemical potentials are. The structures, the spins, the orbitals that decide which states count and the relaxation that follows a capture are VASP's. So are r²SCAN's own gap and band edges above, and the energy by which the perfect crystal traps a carrier, which therefore compares only roughly with the energies here.", "The level (+2/0) takes more than one electron at once (negative U), and there the charge +1 lies 0.18 eV higher. The level (0/−2) takes more than one electron at once (negative U), and there the charge −1 lies 0.33 eV higher with its hole self-trapped (and its self-interaction taken out).", "At a charge of −2, it has 1 Se at 1.80 Å and 1 Sn at 2.05 Å. At a charge of 0, it has 1 Se at 1.59 Å. At a charge of +2, it has 1 O at 1.42 Å, and 2 O atoms have moved 0.8 to 0.9 Å off their sites.", "From its element at 0 K, whatever else that would form, it costs 1.10 eV less.", "The following capture's numbers are only for information, and aren't settled, since one of its two states is never stable. At a charge of −1 the defect can capture an electron from the conduction-band bottom, which frees 1.80 eV. The atoms then move, by 3.3 amu^½ Å in mass-weighted distance, and give 1.17 eV to phonons, so the emission peaks at 0.64 eV. Of that relaxation, 0.39 eV is the correction for the cell's size, mostly for the ions' polarisation beyond it. The motion and its forces are only those within the cell. By the forces that set off that motion, the phonons' mean energy is 62 meV, and so the Huang–Rhys factor is 19. That makes the band 0.63 eV wide at half its height in the cold, and 0.69 eV at 300 K. The two states' parabolas cross 0.09 eV up, which is the classical barrier to capture without light. Any error in HSE06's gap passes into these energies. This capture is at the level (−1/−2), 3.15 eV above the valence-band top and 1.80 eV below the conduction-band bottom. That isn't among the levels above, since the state at a charge of −1 misses being stable by 0.33 eV where it comes nearest. In that state the hole traps itself. It is shared by two O, which close from 3.80 to 3.62 Å and hold 31% and 27% of its orbital.", "That near the valence-band top, and at so high a charge, (+2/0) may not lie in the gap at all, given the error of the correction for the cell's size.", "With the Fermi level at the valence-band top, the formation energy is 5.49 eV at a charge of −1. By these runs that charge is never stable.", "O₂ is taken as no richer than at 1000 K and 1 bar, and all else is at 0 K. With the Fermi level less than 0.63 eV below the conduction-band bottom its energy is below zero, so it would form until it had pushed the Fermi level back.", "The level (+2/0) lies inside r²SCAN's own valence band, and would leave the gap if it moved with that edge to HSE06's. By this method, the last hole at a charge of +2 is bound hardly more deeply, if at all, than one that traps itself in the perfect crystal, which gains 0.57 eV with its self-interaction avoided. So it may belong or pass to the host, and that charge may not be stable. Only its likeliest places were calculated, so a lower one may have been missed. Only the nearest neighbours are listed, so longer bonds may be left out. HSE06 often makes so wide a gap too narrow, by a few tenths of an eV or, in the widest, by over 2 eV, so levels may lie further from one edge or both than is given, and one just inside the true gap may be missed. The edges' error also passes into the formation energies of charged states, and of those with a shallow or localised carrier.", "Another form of this crystal is 3 meV per atom lower, so this one may be unstable to a distortion that this supercell can't hold."]}, "run_times": {"this_property": ["Our DFT code, r²SCAN single point, 8 runs: from 13 s (18 atoms, 40 k-points) to 59 s (55 atoms, 1 k-point, spin-polarised, charged cell) on 4 vCPUs, summing to 4.5 min.", "Our DFT code, HSE06 single point with band energies (18 atoms, 24 k-points, bands at 2 k-points): 61 s on 16 vCPUs (AMD EPYC).", "Our DFT code, r²SCAN single point with band energies, 2 runs (18 atoms, 72 k-points): 25 s (bands at 4 k-points) and 33 s (bands at 13 k-points) on 4 vCPUs.", "Our DFT code, r²SCAN DFPT Γ-point phonons, permittivity and Born charges with their ground state (18 atoms, 40 k-points, further k-points of its own for the field's response): 45 s on 16 vCPUs (AMD EPYC).", "pydefect, finite-size charge corrections, 23 runs: 2 to 3 s each on 4 vCPUs, summing to 50 s.", "Its runs, timed or not, include those on the perfect crystal, and any on an element, but not those behind its hull of competing phases."]}}